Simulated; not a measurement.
{"formula": "Ag7Te", "space_group": "Fm-3m", "property": "orbital make-up of the electronic states", "method": {"name": "r²SCAN, with Löwdin's projections of the states", "program": "our DFT code", "known_error": "In our tests on 61 crystals, our DFT code and VASP agreed within 0.05 eV on a centre and 1 point on a share nine times in ten, but another choice of orbitals often changes a share by 10 to 60% of itself, and typically moves a centre by 0.1 eV, or by 0.3 for an early metal's d and 0.7 for a metal's p."}, "notes": ["Our DFT code projects the states on free atoms' orbitals, made orthogonal by Löwdin's method, and our own script averages over energy, so counts and shares are approximate.", "A shell's centre is the mean energy of the middle 80% of its filled states, over all its element's atoms, and its marks are the means around their 10% and 90% points. Its count includes its share of the bonds, so a formally empty shell has one too.", "Energies are from the Fermi level, and states are counted down to −12 eV, or −17 for Te 5s and Te 5p. A shell may have gaps between its marks, so its centre is a mean and needn't be a level. Weight in a distant band can pull a mark far out, and the centre too.", "Densities of states are of both spins, and are converged to about 5%, except beside narrow peaks and in dips. Those at the Fermi level are averaged over about 0.1 eV, so beside a steep edge they take in its tail.", "These states are calculated without spin–orbit coupling, which would split Te 5p."], "caution": "Some of these results are doubtful; see the notes after them.", "values": {"filled_shells": {"Ag 4d": {"electrons_per_atom": 9.9, "centre_eV": -4.95, "lower_mark_eV": -6.2, "upper_mark_eV": -3.7}, "Te 5s": {"electrons_per_atom": 1.9, "centre_eV": -12.08, "lower_mark_eV": -13.1, "upper_mark_eV": -3.4}, "Te 5p": {"electrons_per_atom": 4.4, "centre_eV": -4.51, "lower_mark_eV": -7.1, "upper_mark_eV": -1.0}}, "states_at_the_fermi_level_per_eV_per_atom": 0.25, "mean_states_per_eV_per_atom_in_ranges_from_the_fermi_level": {"−1.5 to 0 eV": 0.26, "−0.3 to 0 eV": 0.18, "0 to 0.3 eV": 0.32, "0 to 1.5 eV": 0.31}, "shares_at_the_fermi_level_percent": {"Te 5p": 21, "Ag 4d": 11, "Te 5s": 2, "the rest": 65}, "states_at_the_fermi_level_per_eV_per_atom_of_its_element": {"Ag 4d": 0.033, "Te 5s": 0.047, "Te 5p": 0.43}}, "structure": {"cell": {"a": 8.435}, "sites": [["Ag", "4a", 0, 0, 0], ["Ag", "24d", 0, 0.25, 0.25], ["Te", "4b", 0.5, 0.5, 0.5]], "relaxed_in": "r²SCAN", "starting_structure": "a calculated one from the Alexandria database"}, "ground_state": {"method": "r²SCAN", "program": "our DFT code", "energy_above_hull_meV_per_atom": 116, "magnetic_order": "none"}, "notes_on_the_results": {"notes": ["Within 1.5 eV of the Fermi level the density of states, per eV and atom and averaged over about 0.1 eV, is highest (0.41) at +0.70 eV. Within 1.5 eV of the Fermi level it is lowest (0.17) at −0.20 eV.", "The rest of the states lies in shells that aren't named, such as most elements' outer s, or in no orbital, as between the atoms. At the Fermi level it is so large that the named shells are a poor description. Most metals' empty p shells aren't projected on, so their neighbours' counts and shares take in part of that weight."]}, "run_times": {"this_property": ["Our DFT code, r²SCAN single point with density of states (8 atoms, 7×7×7 k-mesh, 14×14×14 k-mesh for the density of states): 32 s on 4 vCPUs (Intel Xeon)."]}}